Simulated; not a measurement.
{"formula": "Ba2BiCl", "space_group": "R-3m", "property": "refractive index and optical absorption", "method": {"name": "r²SCAN+rVV10 by independent particles, moved to HSE06's gap, without excitons, local fields, phonons or spin–orbit coupling", "program": "dft", "known_error": "In our tests on 54 crystals with direct gaps over 1.2 eV, it missed the refractive index measured below the gap by 3% on average, while Abbe numbers were about a quarter too high, and absorption near the edge was often only half the measured."}, "notes": ["If p, d or f levels of Bi form a band edge, spin–orbit coupling mixes them, which can brighten a weak or forbidden transition, though not one that parity forbids, and can shrink the spread between polarisations.", "The onsets share the error of HSE06's gap. In our tests on 56 compounds of Tl, Pb or Bi, HSE06 without spin–orbit coupling missed the measured gap by 0.5 eV on average, and was usually too wide.", "Coordinates of k are in the reciprocal axes of the conventional cell.", "The remaining notes are on the crystal's structure and ground state.", "Without spin–orbit coupling, the gap in r²SCAN+rVV10 of a compound of Pb, Bi or Po can be far wider than the real one, as it is in PbTe and Bi₂Te₃.", "With spin–orbit coupling a gap in r²SCAN+rVV10 is usually too narrow, so it needn't be nearer the real one than the gap without."], "caution": "Some of these results are doubtful; see the notes after them.", "structure": {"cell": {"a": 5.044, "c": 21.53}, "sites": [["Ba", "6c", 0, 0, 0.248], ["Bi", "3a", 0, 0, 0], ["Cl", "3b", 0, 0, 0.5]], "relaxed_in": "r²SCAN+rVV10", "starting_structure": "a calculated one, made by putting other elements into a structure from the Materials Project or the Crystallography Open Database and relaxing it with the learned potential PET-OMat"}, "values": {"refractive_index_at_long_wavelengths": 2.66, "electronic_permittivity": 7.1, "refractive_index_at_589_nm": 3.08, "refractive_index_at_589_nm_by_polarisation": {"across c": 2.97, "along c": 3.28}, "birefringence_at_long_wavelengths": 0.034, "birefringence_at_589_nm": 0.306, "abbe_number": null, "onset_of_direct_absorption_at_1_per_μm_eV": 1.43, "onset_above_band_gap_eV": 0.18, "onset_of_direct_absorption_at_10_per_μm_eV": 1.85, "direct_absorption_at_589_nm_per_μm": 15, "efficiency_of_an_ideal_solar_cell_0.5_μm_thick_by_direct_absorption_percent": 27.3}, "ground_state": {"method": "r²SCAN+rVV10", "program": "dft", "energy_above_hull_meV_per_atom": 96, "magnetic_order": "none"}, "notes_on_the_results": {"notes": ["Every transition is moved up by 0.34 eV, which makes the least direct gap 1.43 eV, as in HSE06. The band gap in HSE06 is 1.25 eV, and without phonons nothing is absorbed between the two.", "The transition across r²SCAN+rVV10's least direct gap, at the zone-boundary point k = (0, 0.5, 1), is weak: its Kane energy 2|p|²/m is 0.72 eV, as a mean over polarisations (1.1 across c and 0.00 along c). No transition at that point up to 3.0 eV higher has a mean Kane energy of 1 eV.", "Some polarisation reaches 1 per μm at 1.43 eV, and at 1.66 eV all of them do, a spread of 0.23 eV. By axis, it is first reached at 1.43 eV across c and 1.66 eV along c.", "Up to 8 eV, the mean ε₂, smoothed by 0.1 eV, has peaks of 6.7 at 2.6 eV and 8.8 at 5.0 eV.", "Light of 589 nm lies above the direct gap, so the index there is the real part of a complex one, which we haven't tested and which can change fast with the wavelength. The mean index doesn't rise from 656 nm to 486, where it is 3.11 and 2.96, so it has no Abbe number.", "Sunlight (AM1.5G) offers 37.7 mA/cm² above the band gap of 1.25 eV, of which a film 500 nm thick on a mirror, with no reflection at its front, absorbs 31.3 by direct transitions. With only the radiative loss of a perfect absorber with that gap, a film's efficiency would be 27.3%.", "Spin–orbit coupling, which is left out, narrows the least direct gap by 0.33 eV, and may move the onsets by as much. A solar cell's efficiency could be far from this one."]}, "run_times": {"this_property": ["HSE06 single point with band energies (4 atoms, 108 k-points, bands at 2 k-points): 14 s on 16 vCPUs (Intel Xeon).", "r²SCAN+rVV10 single point with independent-particle optics (4 atoms, 196 k-points, 59 bands, k·p interpolation between the k-points): 24 s on 4 vCPUs (Intel Xeon).", "r²SCAN+rVV10 single point with independent-particle optics (4 atoms, 196 k-points, 1 k-point for the optics, 18 empty bands): 20 s on 4 vCPUs (Intel Xeon).", "Together these used 6.7 vCPU-minutes."]}}